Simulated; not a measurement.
{"film": "amorphous In–Ga–Zn oxide (In:Ga:Zn = 2:3:1)", "defect": "one H in an oxygen vacancy", "method": "Plane-wave PAW DFT in VASP 6.6.1, with the potentials In_d, Ga_d_GW, Zn, O and H, at 450 eV, in a periodic amorphous cell of about 72 metal atoms, made self-consistent at the one k-point (¼, ¼, ¼). Each run begins with a rough one in PBEsol, which in a charged cell gives a BRMIX warning, as it starts from neutral atoms. Every run is a single point at a structure that r²SCAN relaxed in our DFT code, in a cell that a learned potential had quenched. A defect's structure is a minimum from a search about one site. It needn't be the lowest there, nor its charge the stable one. The cell has one defect for about 100 O, and a uniform background cancels any charge. Its O are matched to the perfect film's by the least movement, which also names any vacant site, and a distance from the defect is from the nearest of that site and its H. r²SCAN and LAK are meta-GGAs, and HSE06 is a screened hybrid. A hyperfine coupling, as ESR or ENDOR sees it, is between the cell's one unpaired electron and a nucleus, with the atoms at rest, scalar relativity and no spin–orbit coupling. It has an isotropic (Fermi contact) part and a dipolar one, and its principal values include both. The core's polarisation is included for O, and left out for the metals. The nuclear g-factors are 5.586 for ¹H, −0.758 for ¹⁷O, 1.231 for ¹¹⁵In, 1.344 for ⁶⁹Ga and 0.350 for ⁶⁷Zn, from PySCF's table. An atom's spin is that within its own sphere, so the atoms' spins add up to less than one, and H's small sphere holds only about 37% of a neutral H atom's. The spread is the share of the atoms over which the spin lies, by the participation ratio of their spins' sizes. The pattern's standard deviation is that in field of all the ESR lines together, resolved splittings included, from the couplings of all the cell's In, Ga and H, taken as those isotopes, over all directions, at a g of 2 and in a much greater field. It isn't one line's width, and where one nucleus gives most of it, ESR may see separate lines. In, Ga and Zn count as bonded to O within 2.65, 2.35 and 2.5 Å, and to H within 2.45, 2.2 and 2.25, and H to O within 1.3.", "film's_making": "The film is modelled by 8 cubic, periodic and stoichiometric cells of 174 atoms, with no surface and no hydrogen of their own. A learned potential cooled each from a melt, at 10 K/ps from 1,900 to 700 K, at no pressure. r²SCAN relaxed the cells to zero pressure, though a cube keeps a shear stress of about 1 GPa, and aged them: it put a vacancy (neutral, and +2) or a proton at each O, or a hydride beside each metal atom, relaxed, undid that and relaxed again, and kept any form that was over 0.04 eV lower with no O–O or metal–metal bond. A wider search can still find lower ones. A sputtered or ALD film isn't made so, and its structure may differ.", "known_errors": "Such a form is almost never the stable one, and many sites have none. Of about 2,100, 99% lay over the mean of the two neighbouring charges in HSE06, and a neutral H atom by 1.7 to 3.2 eV. In eight small radicals in r²SCAN, each element's largest principal values were on average within 3% of those of PySCF with all electrons. In another, whose spin lies in a p orbital of O, r²SCAN's isotropic part there was 50% too large, and HSE06's 4%. At a Zn with spin in its d shell, the core's term that is left out can exceed the isotropic coupling. In six defects' cells in r²SCAN, four k-points moved the largest isotropic coupling by at most 3%, though in three the gap closed, so a larger cell, which wasn't tried, might not hold the electron so. LAK's and HSE06's values are at r²SCAN's structure, and would differ at their own. No second code has repeated a film.", "lab_check": "Against the largest principal values at ten nuclei, of interstitial Zn in ZnSe, H in CaF₂, muonium in MgO and the radicals ZnH, GaO and InO, HSE06's median miss was 5%, with eight within 30%, which passes our bars of 15% and three quarters. r²SCAN's was 5%, and LAK's 6%. But the only Ga and In among them, in GaO and InO, were 46 and 68% too small in HSE06, 30 and 44% in r²SCAN, and 10 and 12% in LAK. We found no measured coupling of a vacancy, or in a film.", "series": "Hyperfine couplings: single H atoms in oxygen vacancies in amorphous In–Ga–Zn oxide (In:Ga:Zn = 2:3:1)", "cell": {"name": "cell 7, site 98", "atoms_with_no_defect": "In24 Ga36 Zn12 O102", "side_Å": 12.98, "film's_density_g/cm³": 5.81}, "charge": "0", "hydrogen_is": "H on metal", "metals_about_the_vacant_site_in_the_perfect_film": "InGa2Zn", "atoms_within_4_Å_of_the_defect_or_described_below,_by_their_numbers_in_this_cell,_xyz_in_Å": "the vacant site: -1.28 -0.98 -0.15; H 173: 0.00 0.00 0.00; Ga 48: 1.13 1.05 0.66; Ga 28: -2.01 -2.01 -1.57; Zn 62: -2.77 -1.33 1.22; O 87: -0.95 -1.41 2.08; O 110: -2.51 -0.27 -2.00; Ga 50: 0.63 -1.84 1.29; O 157: 0.09 2.39 -0.41; In 22: -1.41 1.42 -1.46; O 91: 1.48 -0.30 2.06; O 85: 2.72 0.70 -0.25; O 104: -0.54 -2.15 -2.65; O 113: 1.46 -2.54 -0.15; O 108: -3.50 -3.07 -1.23; O 82: 0.22 1.38 -3.00; O 96: -4.61 -0.65 0.15; Zn 64: 1.33 -2.37 -2.01; O 76: 1.53 2.52 1.69; In 16: 2.23 1.38 -2.19; O 111: -3.29 0.09 2.49; O 162: 2.01 -0.67 -2.83; In 11: -0.12 -0.03 3.56; O 106: -0.86 1.87 2.91; O 77: -2.72 2.36 -0.06; O 154: -3.12 -3.06 2.20; O 90: -0.60 -4.42 1.34; In 21: -2.72 2.02 1.99; Ga 25: -4.97 -1.87 -1.17; In 6: 0.15 -0.61 -3.93; In 19: -4.07 0.54 -3.18; In 10: -5.05 -5.00 -1.13", "about_this_form": ["In r²SCAN this form's highest filled level lies over the conduction edge or within 0.3 eV of it, so in a larger cell the band may take its electrons."], "electrons": "one more than O²⁻, OH⁻, H⁻ and H₂ need", "spin's_spread": {"r²SCAN": 0.057, "LAK": 0.053, "HSE06": 0.045}, "atom_with_the_most_spin_in_its_sphere": {"r²SCAN": "Ga 28", "LAK": "Ga 28", "HSE06": "Ga 28"}, "nuclei,_which_are_any_H_and_the_atoms_with_the_most_spin_or_contact_density": [{"nucleus": "¹H of atom 173", "neighbours_(and_how_many_O_each_metal_has)": "Ga at 1.67 Å (4 O); nearest O at 2.43 and 2.56 Å", "spin_in_s,_p_and_d": {"r²SCAN": "0.007 0.000 0.000", "LAK": "0.006 0.000 0.000", "HSE06": "0.006 0.001 0.000"}, "isotropic_coupling_MHz": {"r²SCAN": 28.6, "LAK": 25.5, "HSE06": 21.6}, "principal_values_MHz": {"r²SCAN": [25.8, 26.4, 33.7], "LAK": [22.6, 23.2, 30.6], "HSE06": [18.4, 18.9, 27.6]}}, {"nucleus": "⁶⁹Ga of atom 28", "neighbours": "O at 1.82, 1.86 and 1.87 Å; nearest metal Zn at 2.97 Å", "from_the_defect_Å": 1.9, "in_the_perfect_film": "O at 1.81, 1.83, 1.84 and 1.95 Å; nearest metal Zn at 2.97 Å", "moved_from_there_Å": 0.2, "spin_in_s,_p_and_d": {"r²SCAN": "0.077 0.065 0.014", "LAK": "0.079 0.066 0.013", "HSE06": "0.083 0.070 0.016"}, "isotropic_coupling_MHz": {"r²SCAN": 1504, "LAK": 1563, "HSE06": 1600}, "principal_values_MHz": {"r²SCAN": [1456, 1461, 1594], "LAK": [1511, 1514, 1665], "HSE06": [1548, 1552, 1698]}}, {"nucleus": "¹⁷O of atom 108", "neighbours_(and_how_many_O_each_metal_has)": "Ga at 1.86 Å (3 O), Ga at 1.90 Å (4 O), In at 2.48 Å (5 O)", "from_the_defect_Å": 3.23, "in_the_perfect_film": "Ga at 1.83 Å (4 O), Ga at 1.89 Å (4 O)", "moved_from_there_Å": 0.31, "spin_in_s,_p_and_d": {"r²SCAN": "0.011 0.063 0.000", "LAK": "0.011 0.070 0.000", "HSE06": "0.012 0.064 0.000"}, "isotropic_coupling_MHz": {"r²SCAN": -102, "LAK": -105, "HSE06": -107}, "principal_values_MHz": {"r²SCAN": [-89, -90, -128], "LAK": [-92, -93, -131], "HSE06": [-93, -93, -134]}}, {"nucleus": "⁶⁷Zn of atom 62", "neighbours": "O at 1.97, 2.01, 2.02 and 2.24 Å; nearest metal Ga at 2.97 Å", "from_the_defect_Å": 2.05, "in_the_perfect_film": "O at 1.96, 2.02, 2.06 and 2.09 Å; nearest metal Ga at 2.97 Å", "moved_from_there_Å": 0.28, "spin_in_s,_p_and_d": {"r²SCAN": "0.033 0.024 0.005", "LAK": "0.034 0.025 0.006", "HSE06": "0.037 0.026 0.006"}, "isotropic_coupling_MHz": {"r²SCAN": 153, "LAK": 151, "HSE06": 163}, "principal_values_MHz": {"r²SCAN": [147, 149, 162], "LAK": [145, 147, 161], "HSE06": [157, 159, 173]}}, {"nucleus": "¹⁷O of atom 104", "neighbours_(and_how_many_O_each_metal_has)": "Ga at 1.82 Å (3 O), Zn at 2.00 Å (4 O), In at 2.11 Å (5 O)", "from_the_defect_Å": 2.86, "in_the_perfect_film": "Ga at 1.81 Å (4 O), Zn at 2.01 Å (4 O), In at 2.08 Å (5 O)", "moved_from_there_Å": 0.2, "spin_in_s,_p_and_d": {"r²SCAN": "0.006 0.034 0.000", "LAK": "0.006 0.038 0.000", "HSE06": "0.006 0.034 0.000"}, "isotropic_coupling_MHz": {"r²SCAN": -55.3, "LAK": -56.1, "HSE06": -56.7}, "principal_values_MHz": {"r²SCAN": [-47.9, -48.3, -69.8], "LAK": [-48.8, -49.0, -70.5], "HSE06": [-48.6, -49.4, -72.0]}}, {"nucleus": "¹¹⁵In of atom 19", "neighbours": "O at 2.09, 2.09, 2.10, 2.12 and 2.27 Å; nearest metal Zn at 3.25 Å", "from_the_defect_Å": 4.39, "in_the_perfect_film": "O at 2.07, 2.07, 2.09, 2.11 and 2.33 Å; nearest metal Ga at 3.26 Å", "moved_from_there_Å": 0.18, "spin_in_s,_p_and_d": {"r²SCAN": "0.012 0.003 0.000", "LAK": "0.011 0.004 0.000", "HSE06": "0.012 0.004 0.000"}, "isotropic_coupling_MHz": {"r²SCAN": 363, "LAK": 303, "HSE06": 334}, "principal_values_MHz": {"r²SCAN": [359, 359, 370], "LAK": [299, 299, 311], "HSE06": [330, 330, 342]}}, {"nucleus": "¹¹⁵In of atom 10", "neighbours": "O at 2.02, 2.09, 2.10, 2.11 and 2.48 Å; nearest metal Ga at 3.13 Å", "from_the_defect_Å": 5.6, "in_the_perfect_film": "O at 2.02, 2.05, 2.07 and 2.08 Å; nearest metal Ga at 3.19 Å", "moved_from_there_Å": 0.13, "spin_in_s,_p_and_d": {"r²SCAN": "0.007 0.003 0.001", "LAK": "0.006 0.003 0.001", "HSE06": "0.006 0.003 0.001"}, "isotropic_coupling_MHz": {"r²SCAN": 214, "LAK": 166, "HSE06": 180}, "principal_values_MHz": {"r²SCAN": [210, 210, 222], "LAK": [162, 162, 174], "HSE06": [175, 175, 188]}}], "ESR_pattern's_standard_deviation_mT": {"whole": {"r²SCAN": 79.7, "LAK": 75.6, "HSE06": 78.6}, "without_the_nucleus_that_adds_most": {"r²SCAN": 52.3, "LAK": 42.5, "HSE06": 45.7}}, "run_times": ["r²SCAN single point with spin, and hyperfine couplings, in VASP (174 atoms): 2,909 s on 16 vCPUs (AMD EPYC).", "LAK single point with spin, and hyperfine couplings, in VASP (174 atoms): 1,637 s on 16 vCPUs (Intel Xeon).", "HSE06 single point with spin, and hyperfine couplings, in VASP (174 atoms): 2,446 s on 32 vCPUs (AMD EPYC)."]}